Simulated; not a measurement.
{"formula": "Li4Ga3Si3O12Cl", "space_group": "P-43n", "property": "phonon spectrum", "method": {"name": "harmonic phonons by finite displacements in r²SCAN", "program": "The DFT code for the forces and phonopy 4.13 for the interpolation, with our own scripts for the force constants and sums", "known_error": "In our tests of r²SCAN on insulators without moments, the highest optical frequency at Γ, without any longitudinal shift, was typically 1.3% from the measured one (91 crystals) and the entropy at 298 K 1.2% (62), with nine in ten within about 6 and 4%, but one soft polar mode was 30% too low."}, "notes": ["The force constants are from frozen waves at 4 distinct wavevectors, on a superlattice that is at least 16 Å across.", "The LO–TO splitting is from Born charges and ε∞ found by perturbation theory with r²SCAN.", "The sums over the modes are given whether or not the crystal survives to each temperature, and leave out anharmonicity and thermal expansion.", "An instability between the calculated wavevectors could be missed, as could a weak one to a uniform strain.", "The Debye temperature is that of a Debye spectrum with the same mean frequency, and can lie far from the usual one, which rests on the sound waves.", "The dispersion's lines are in the reciprocal axes of the conventional cell, and run from Γ up to the wave that doubles the primitive cell. A point with * is interpolated, which is least sure for the lowest branches, and can make a real mode imaginary. At ζ = 0 the longitudinal modes have their shift for that direction. Only the lowest and the highest modes are listed, and … stands for the rest.", "The remaining notes are on the crystal's structure and ground state.", "The gap in r²SCAN is typically 20 to 30% too narrow, by our tests."], "structure": {"cell": {"a": 8.495}, "sites": [["Li", "8e", 0.171, 0.171, 0.171], ["Ga", "6c", 0.25, 0.5, 0], ["Si", "6d", 0.25, 0, 0.5], ["O", "24i", 0.0998, 0.3739, 0.6453], ["Cl", "2a", 0, 0, 0]], "relaxed_in": "r²SCAN", "starting_structure": "a calculated one from the Materials Project"}, "values": {"has_imaginary_modes": false, "highest_frequency_cm-1": 1019, "optical_frequencies_at_gamma_cm-1": [99, 99, 99, 104, 104, 104, 118, 118, 118, 120, 120, 120, 133, 147, 147, 148, 148, 148, 152, 152, 152, 169, 169, 169, 178, 178, 178, 203, 203, 203, 234, 234, 234, 252, 252, 252, 257, 257, 257, 268, 268, 277, 281, 289, 289, 289, 290, 290, 290, 307, 307, 307, 322, 322, 327, 327, 327, 328, 328, 328, 353, 353, 353, 353, 353, 362, 376, 376, 376, 400, 400, 400, 401, 401, 401, 414, 414, 414, 426, 426, 426, 467, 467, 467, 510, 510, 513, 534, 534, 534, 545, 545, 552, 598, 598, 598, 606, 606, 628, 637, 637, 637, 654, 654, 654, 664, 664, 664, 667, 667, 667, 898, 902, 902, 902, 905, 905, 910, 910, 910, 913, 925, 925, 925, 940, 940, 940, 944, 944, 944, 996, 996, 1019, 1019, 1019], "frequencies_at_zone_boundary_cm-1": {"M": [63, 63, 72, 78, 83, 86, 103, 103, 106, 111, 112, 114, 115, 115, 129, 129, 131, 134, 146, 146, 148, 148, 156, 161, 161, 174, 178, 178, 192, 192, 196, 215, 221, 223, 223, 234, 245, 251, 251, 253, 255, 270, 271, 274, 279, 284, 284, 289, 289, 291, 294, 298, 306, 307, 307, 318, 319, 320, 324, 324, 330, 330, 341, 353, 354, 354, 359, 366, 366, 368, 373, 385, 399, 399, 401, 404, 404, 409, 414, 416, 416, 418, 419, 419, 470, 489, 500, 500, 503, 513, 534, 538, 540, 540, 542, 544, 597, 601, 602, 602, 616, 616, 635, 644, 644, 647, 652, 652, 654, 664, 667, 667, 682, 682, 897, 898, 901, 901, 902, 907, 914, 914, 915, 916, 918, 923, 936, 936, 941, 941, 949, 949, 990, 1007, 1007, 1017, 1017, 1017], "X": [66, 66, 69, 69, 94, 94, 100, 100, 109, 109, 109, 109, 112, 112, 129, 129, 130, 130, 143, 143, 158, 158, 167, 167, 167, 167, 178, 178, 180, 180, 205, 205, 220, 220, 237, 237, 248, 248, 252, 252, 265, 265, 267, 267, 270, 270, 286, 286, 294, 294, 295, 295, 300, 300, 311, 311, 325, 325, 334, 334, 335, 335, 340, 340, 350, 350, 364, 364, 370, 370, 376, 376, 399, 399, 404, 404, 411, 411, 413, 413, 421, 421, 422, 422, 468, 468, 493, 493, 514, 514, 535, 535, 540, 540, 547, 547, 601, 601, 606, 606, 614, 614, 634, 634, 651, 651, 652, 652, 664, 664, 669, 669, 675, 675, 899, 899, 901, 901, 905, 905, 913, 913, 914, 914, 923, 923, 940, 940, 942, 942, 944, 944, 995, 995, 1017, 1017, 1018, 1018], "R": [82, 82, 82, 82, 82, 82, 104, 104, 104, 104, 104, 104, 106, 106, 106, 106, 145, 145, 145, 145, 145, 145, 162, 162, 163, 163, 163, 163, 211, 211, 223, 223, 223, 223, 223, 223, 251, 251, 251, 251, 251, 251, 290, 290, 290, 290, 290, 290, 294, 294, 294, 294, 294, 294, 306, 306, 325, 325, 325, 325, 335, 335, 335, 335, 335, 335, 372, 372, 372, 372, 372, 372, 405, 405, 406, 406, 406, 406, 406, 406, 414, 414, 414, 414, 499, 499, 499, 499, 499, 499, 539, 539, 539, 539, 539, 539, 603, 603, 603, 603, 603, 603, 652, 652, 652, 652, 653, 653, 653, 653, 653, 653, 688, 688, 901, 901, 901, 901, 901, 901, 917, 917, 917, 917, 917, 917, 936, 936, 936, 936, 958, 958, 1008, 1008, 1008, 1008, 1008, 1008]}, "dispersion_cm-1": {"(ζ, 0, 0)": {"ζ = 0": [0, 0, 0, 99, 99, 100, 104, 104, 104, 118, 118, 120, 120, 120, 120, 133, 147, 147, 148, 148, 148, 152, 152, 152, 169, 169, 169, 177, 177, 177, 203, 203, 203, "…", 940, 940, 944, 944, 944, 996, 996, 1012, 1019, 1019, 1019], "ζ = 1/4*": [36, 36, 52, 91, 91, 98, 102, 105, 105, 110, 115, 115, 116, 123, 123, 133, 138, 138, 139, 145, 154, "…", 944, 996, 996, 1014, 1019, 1019, 1019], "ζ = 1/2": [66, 66, 69, 69, 94, 94, 100, 100, 109, 109, 109, 109, 112, 112, 129, 129, 130, 130, 143, 143, 158, 158, 167, 167, 167, 167, 178, 178, 180, 180, "…", 942, 942, 944, 944, 995, 995, 1017, 1017, 1018, 1018]}, "(ζ, ζ, 0)": {"ζ = 0": [0, 0, 0, 99, 99, 100, 104, 104, 104, 118, 118, 120, 120, 120, 120, 133, 147, 147, 148, 148, 148, 152, 152, 152, 169, 169, 169, 177, 177, 177, 203, 203, 203, "…", 940, 940, 944, 944, 944, 996, 996, 1012, 1019, 1019, 1019], "ζ = 1/4*": [35, 50, 80, 83, 88, 92, 103, 104, 105, 108, 111, 115, 115, 118, 123, "…", 1000, 1010, 1018, 1018, 1019], "ζ = 1/2": [63, 63, 72, 78, 83, 86, 103, 103, 106, 111, 112, 114, 115, 115, 129, 129, 131, 135, 146, 146, "…", 990, 1007, 1007, 1017, 1017, 1017]}, "(ζ, ζ, ζ)": {"ζ = 0": [0, 0, 0, 99, 99, 100, 104, 104, 104, 118, 118, 120, 120, 120, 120, 133, 147, 147, 148, 148, 148, 152, 152, 152, 169, 169, 169, 177, 177, 177, 203, 203, 203, "…", 940, 940, 944, 944, 944, 996, 996, 1012, 1019, 1019, 1019], "ζ = 1/4*": [49, 49, 83, 83, 88, 97, 101, 101, 103, 109, 112, 112, 112, 118, 118, 128, 128, 143, 143, 145, 154, 157, 157, "…", 950, 999, 999, 1008, 1016, 1016, 1019], "ζ = 1/2": [82, 82, 82, 82, 82, 82, 104, 104, 104, 104, 104, 104, 106, 106, 106, 106, 145, 145, 145, 145, 145, 145, 162, 162, 163, 163, 163, 163, 211, 211, 223, 223, 223, 223, 223, 223, 251, 251, 251, 251, 251, 251, 290, 290, 290, 290, 290, 290, 294, 294, 294, 294, 294, 294, 306, 306, 325, 325, 325, 325, 335, 335, 335, 335, 335, 335, 372, 372, 372, 372, 372, 372, "…", 901, 901, 901, 901, 901, 901, 917, 917, 917, 917, 917, 917, 936, 936, 936, 936, 958, 958, 1008, 1008, 1008, 1008, 1008, 1008]}}, "density_of_states": {"bin_width_cm-1": 100, "percent_of_modes": [4, 17, 16, 15, 10, 7, 12, 0, 2, 12, 3]}, "mean_frequency_cm-1": 446, "mean_frequency_by_element_cm-1": {"Li": 350, "Ga": 255, "Si": 594, "O": 516, "Cl": 116}, "debye_temperature_of_the_mean_frequency_K": 856, "widest_gap_cm-1": 209, "branch_groups": [{"branches": 36, "range_cm-1": [0, 238], "kinetic_energy_percent": {"O": 41, "Ga": 30, "Cl": 16}}, {"branches": 48, "range_cm-1": [245, 430], "kinetic_energy_percent": {"Li": 45, "O": 38}}, {"branches": 6, "range_cm-1": [467, 514], "kinetic_energy_percent": {"O": 55, "Si": 28, "Li": 12}}, {"branches": 6, "range_cm-1": [534, 552], "kinetic_energy_percent": {"O": 85, "Ga": 11}}, {"branches": 18, "range_cm-1": [597, 688], "kinetic_energy_percent": {"O": 76, "Si": 13}}, {"branches": 12, "range_cm-1": [897, 925], "kinetic_energy_percent": {"O": 79, "Si": 20}}, {"branches": 6, "range_cm-1": [936, 958], "kinetic_energy_percent": {"O": 62, "Si": 38}}, {"branches": 6, "range_cm-1": [990, 1019], "kinetic_energy_percent": {"O": 62, "Si": 37}}], "zero_point_energy_meV_per_atom": 83.0, "vibrational_free_energy_meV_per_atom": {"50 K": 83, "100 K": 82, "200 K": 74, "298 K": 60, "600 K": -15, "1000 K": -168}, "vibrational_entropy_J_per_K_mol_atoms": {"50 K": 1.0, "100 K": 3.9, "200 K": 10.6, "298 K": 16.6, "600 K": 30.5, "1000 K": 42.3}, "isochoric_heat_capacity_J_per_K_mol_atoms": {"50 K": 2.3, "100 K": 6.5, "200 K": 13.1, "298 K": 17.1, "600 K": 22.1, "1000 K": 23.8}, "isochoric_specific_heat_at_298_K_J_per_g_K": 0.716, "mean_on_site_force_constant_N_per_m": {"Li": 53, "Ga": 412, "Si": 755, "O": 329, "Cl": 31}, "rms_displacement_along_one_axis_at_298_K_Å": {"Li": 0.121, "Ga": 0.081, "Si": 0.077, "O": 0.094, "Cl": 0.134}, "rms_displacement_along_one_axis_at_0_K_Å": {"Li": 0.087, "Ga": 0.039, "Si": 0.042, "O": 0.057, "Cl": 0.066}}, "ground_state": {"method": "r²SCAN", "program": "dft", "energy_above_hull_meV_per_atom": 5, "magnetic_order": "none"}, "notes_on_the_results": {"notes": ["The optical frequencies at Γ are without the shift of the longitudinal modes, which takes none above the highest.", "The zone's boundary is listed only where a wave doubles the cell. The softest mode there has 46% of its kinetic energy on Ga, 35% on O and 16% on Si. Ga moves furthest."]}, "run_times": {"this_property": ["r²SCAN single point (46 atoms, 16 k-points): 21 s on 4 vCPUs (AMD EPYC).", "r²SCAN single point, 56 runs: from 11 s (46 atoms, 16 k-points) to 30 s (92 atoms, 8 k-points) on 16 vCPUs (AMD EPYC), summing to 17 min.", "r²SCAN DFPT permittivity and Born charges with their ground state (46 atoms, 3×3×3 k-mesh, further k-points of its own for the field's response): 23 s on 16 vCPUs (AMD EPYC).", "phonopy, phonon spectrum and thermal properties from given force constants (46 atoms): 6 s on 4 vCPUs (AMD EPYC).", "phonopy, phonon density of states from given force constants (46 atoms): 3 s on 4 vCPUs (AMD EPYC).", "phonopy, phonon dispersion from given force constants (46 atoms): 4 s on 4 vCPUs (AMD EPYC).", "Together these used 4.7 vCPU-hours."]}}